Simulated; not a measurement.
{"formula": "CsMgMoF6", "space_group": "Imma", "property": "relaxed structure and formation energy", "method": {"name": "r²SCAN+U (U = 2.7 eV on Mo)", "program": "dft", "known_error": "On oxides and halides with a U in our tests, it missed measured formation enthalpies by 0.03 eV per atom and volumes by 1% on average. Its competing phases and elements may have used any of our builds. Put on one zero, their energies agreed within 0.13 meV per atom in nine of ten, but about one magnetic run in fifty ended in another state."}, "notes": ["The hull is built from a list of measured and predicted phases of these elements, in the same method. Most of those were relaxed by a learned potential and then loosely by DFT, which in a few left the potential's cell as it was.", "The energies of the metals with a U, and of O₂, F₂ and Cl₂, each have a shift that is fitted to measured formation enthalpies.", "In our tests on fluorides of Cr and Co, the method favoured the metal's higher valence by about 0.2 eV per metal atom, which bears on the energy above the hull.", "A label such as F1 counts that element's sites, in the structure's order.", "The formation energy is relative to bcc Cs, hcp Mg, Mo's fitted energy and F₂'s fitted energy.", "Our list of phases has no other structure of this formula, so none was compared.", "The gap in r²SCAN+U may be too narrow, but a U on Mo or W can also open a gap in a crystal that is really a metal.", "r²SCAN+U can choose the wrong magnetic order, or give one to a crystal that really has none."], "caution": "Some of these results are doubtful; see the notes after them.", "structure": {"cell": {"a": 7.422, "b": 7.563, "c": 10.579}, "sites": [["Cs", "4e", 0, 0.25, 0.5944], ["Mg", "4c", 0.25, 0.25, 0.25], ["Mo", "4a", 0, 0, 0], ["F", "4e", 0, 0.25, 0.2996], ["F", "4e", 0, 0.25, 0.9159], ["F", "16j", 0.2069, 0.0628, 0.1202]], "relaxed_in": "r²SCAN+U (U = 2.7 eV on Mo)", "before_relaxation": {"source": "a calculated one from the Alexandria database", "space_group": "Imma", "cell": {"a": 7.536, "b": 7.739, "c": 10.782}, "sites": [["Cs", "4e", 0, 0.25, 0.5936], ["Mg", "4c", 0.25, 0.25, 0.25], ["Mo", "4a", 0, 0, 0], ["F", "4e", 0, 0.25, 0.2997], ["F", "4e", 0, 0.25, 0.9182], ["F", "16j", 0.2069, 0.0634, 0.1206]]}}, "values": {"formation_energy_eV_per_atom": -3.258, "energy_above_hull_meV_per_atom": 0, "band_gap_eV": 4.09, "gap_is_direct": false, "least_direct_gap_eV": 4.15, "density_g_per_cm3": 4.11, "volume_Å3_per_atom": 16.49, "magnetic_order": "ferromagnetic", "kind_of_order_is_decided_in_this_method": false, "net_moment_μB_per_formula_unit": 3.0, "dimensions_of_bonding": 3, "is_polar": false, "nearest_neighbours_Å": {"Mg–F": 1.93, "Mo–F": 2.05, "Cs–F": 3.12}, "neighbours": {"Cs": "12 F at 3.12 to 3.71 Å [2 more F at 3.94 Å]", "Mg": "6 F (2 at 1.93 and 4 at 2.00 Å) [MgF₆ octahedron]", "Mo": "6 F (4 at 2.05 and 2 at 2.09 Å) [MoF₆ octahedron, angles 83 to 97°]", "F1": "2 Mg at 1.93 Å (148° apart) and 1 Cs at 3.12 Å", "F2": "2 Mo at 2.09 Å (130° apart) and 3 Cs (1 at 3.40 and 2 at 3.71 Å)", "F3": "1 Mg at 2.00 Å, 1 Mo at 2.05 Å and 2 Cs at 3.23 and 3.45 Å"}, "shortest_distances_of_other_pairs_Å": {"Mg–Mg": 3.71, "Mg–Mo": 3.74, "Mo–Mo": 3.78}, "lowest_mixture_of_other_formulas": [{"formula": "CsMoF4", "space_group": "P2_1/c", "share_of_atoms": 0.667, "formation_energy_eV_per_atom": -2.93, "structure_is_from": "Alexandria"}, {"formula": "MgF2", "space_group": "P4_2/mnm", "share_of_atoms": 0.333, "formation_energy_eV_per_atom": -3.849, "structure_is_from": "the Materials Project"}], "energy_above_that_mixture_meV_per_atom": -22}, "notes_on_the_results": {"notes": ["DFT reaches this structure both by itself and after a learned potential has taken the relaxation's first steps. No distortion of lower symmetry was looked for, except any that an order of spins or orbitals brings, so the crystal may be unstable against one.", "Through its 6 F, Mg shares corners with 2 Mg (Mg–F–Mg 148°) and 4 Mo. Through its 6 F, Mo shares corners with 4 Mg and 2 Mo (Mo–F–Mo 130°). That count leaves out Cs.", "The magnetic order is undecided, since the lowest states are too close to rank with confidence.", "The gap depends on the order: in r²SCAN+U and on the same k-points, another state, with opposed spins and no net moment, has a gap that is 0.07 eV wider.", "Occupations of the d shells' natural orbitals, out of 1 for each spin, with U = 2.7 eV on Mo: Mo, majority 0.98 × 3, 0.24, 0.22 and minority 0.21, 0.19, 0.09 × 2, 0.08.", "The band gap is indirect, from the zone-boundary point k = (0, 0, 1) to Γ. Both edges of the gap belong to the majority spin. The least direct gap within one spin lies at Γ. Here k is in the reciprocal axes of the conventional cell."]}, "run_times": {"relaxation_and_ground_state": ["The learned potential PET-MAD, first guess at the structure, which DFT may not use (18 atoms): 9 s on 4 vCPUs (AMD EPYC).", "r²SCAN+U single point, 8 runs (18 atoms): from 9 s (3×3×3 k-mesh, light settings) to 20 s (4×4×4 k-mesh, spin-polarised, light settings) on 4 vCPUs (Intel Xeon), summing to 2.0 min.", "r²SCAN+U single point, 10 runs (spin-polarised): from 10 s (36 atoms, 24 k-points, light settings) to 89 s (36 atoms, 64 k-points) on 16 vCPUs (Intel Xeon), summing to 4.4 min.", "r²SCAN+U relaxation, 2 runs (18 atoms, 3×3×3 k-mesh, spin-polarised): 14 s (7 steps) and 15 s (5 steps) on 16 vCPUs (Intel Xeon).", "r²SCAN+U single point with band energies, 2 runs (18 atoms, 128 k-points, spin-polarised): 16 s (bands at 8 k-points) and 23 s (bands at 54 k-points) on 16 vCPUs (Intel Xeon).", "Together these used 97 vCPU-minutes."]}}